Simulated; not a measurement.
{"material": "amorphous Si₈₇B₁₃ oxynitride with 23% N", "nominal_atomic_percent": {"B": 4.75, "N": 14.59, "O": 48.85, "Si": 31.8}, "how_its_cells_were_made": "The learned potential PET-MAD-S 1.6 cooled 6 melts of about 101 atoms (starting temperature 4400 to 4500 K) at 120 K/ps, with its pressure corrected to DFT's, to 45% of their starting temperature, and then to 300 K in a few ps. VASP, in r²SCAN+rVV10 without spin, then relaxed each glass's atoms and volume at 0 K. Springs kept the hot anions from pairing. So fast a quench leaves more disorder than a real glass has, and the composition may really crystallise or unmix.", "caution": "Some of these results are doubtful; see the notes after them.", "cell": "Number 4 of 6. One cell's values scatter about the glass's.", "atoms_in_the_cell": {"B": 4, "N": 14, "O": 49, "Si": 32}, "structure": {"method": "A learned potential's quench, last relaxed in r²SCAN+rVV10 by our DFT code.", "cubic_cell_side_angstrom": 11.215, "positions_angstrom": {"B": [[4.36, 3.96, 5.94], [7.11, 7.25, 3.45], [2.67, 8.29, 4.18], [9.74, 3.07, 1.11]], "N": [[3.37, 7.09, 3.65], [3.24, 3.14, 5.42], [10.14, 0.9, 6.8], [0.64, 1.07, 9.59], [9.2, 3.5, 11.17], [10.33, 9.83, 4.6], [3.85, 0.4, 6.49], [4.97, 3.12, 6.99], [10.61, 8.84, 1.95], [10.26, 2.92, 2.29], [3.23, 9.6, 4.59], [7.79, 7.88, 11.09], [7.18, 3.21, 9.13], [5.23, 6.74, 11.16]], "O": [[1.29, 10.59, 2.94], [6.59, 7.46, 2.22], [8.62, 5.72, 9.85], [9.89, 6.03, 1.05], [10.76, 0.31, 0.94], [8.47, 0.97, 4.52], [2.95, 9.11, 7.17], [4.87, 0.83, 0.57], [6.99, 7.73, 8.54], [4.86, 4.91, 2.97], [1.3, 10.94, 5.97], [7.63, 9.71, 4.37], [9.74, 3.06, 5.06], [2.96, 8.0, 1.04], [10.79, 9.57, 7.27], [4.59, 5.25, 5.54], [0.45, 7.47, 11.06], [6.21, 6.8, 4.39], [6.15, 0.3, 5.39], [10.26, 9.56, 10.53], [8.46, 7.5, 3.7], [9.04, 8.01, 6.09], [5.9, 9.66, 0.88], [8.38, 10.35, 0.91], [9.13, 1.13, 9.59], [3.77, 8.63, 9.76], [7.39, 5.36, 0.92], [1.29, 8.28, 4.03], [5.63, 9.74, 7.39], [3.36, 2.05, 9.9], [1.42, 10.08, 11.16], [2.85, 10.95, 8.97], [8.23, 9.86, 7.64], [10.02, 3.03, 8.53], [3.09, 1.09, 3.72], [3.9, 10.38, 2.2], [1.27, 8.72, 9.0], [9.53, 7.79, 8.74], [2.24, 2.09, 7.64], [0.86, 2.3, 4.3], [2.14, 1.25, 0.73], [3.0, 5.5, 1.29], [6.37, 0.26, 2.8], [6.87, 10.07, 9.8], [2.55, 3.58, 2.87], [6.07, 1.0, 7.95], [4.16, 3.18, 0.93], [7.68, 2.47, 6.57], [0.94, 6.62, 2.23]], "Si": [[0.26, 9.4, 3.38], [3.72, 4.27, 2.0], [5.47, 0.04, 6.82], [6.5, 2.59, 7.77], [6.86, 9.35, 8.35], [3.64, 1.82, 0.25], [8.9, 8.75, 4.66], [10.66, 2.78, 3.82], [8.68, 2.77, 9.56], [10.4, 1.43, 8.58], [2.86, 10.75, 3.35], [8.21, 7.25, 9.54], [2.73, 9.36, 8.74], [0.9, 0.43, 0.02], [8.8, 5.19, 0.15], [8.95, 1.83, 5.87], [2.55, 6.8, 2.11], [5.31, 10.94, 1.67], [0.54, 8.92, 10.4], [2.82, 10.31, 6.08], [2.26, 1.25, 9.01], [9.42, 8.76, 7.47], [4.09, 7.83, 11.11], [10.92, 10.68, 6.1], [4.76, 6.07, 4.14], [3.59, 2.08, 6.72], [6.66, 6.81, 0.74], [7.28, 9.5, 0.04], [10.97, 7.21, 1.3], [7.17, 0.03, 4.21], [9.97, 10.08, 0.84], [2.47, 2.54, 4.08]]}}, "density": {"method": "The volume that VASP's r²SCAN+rVV10 gave after the learned potential's quench.", "known_error": "It was 4% from the measured density (root mean square) in 45 oxide glasses and dense films.", "g_per_cm3": 2.26}, "thermal_conductivity": {"method": "Calculated by the harmonic theory of Allen and Feldman, in r²SCAN+rVV10 without spin, by our plane-wave PAW DFT code. That relaxed the cell's atoms again at its volume, to 0.003 eV/Å, and found its force constants by perturbation theory, at 500 eV and Γ. They were interpolated to 4×4×4 wavevectors, with the long-ranged forces of the Born charges. A mode's diffusivity sums its couplings to the others by the heat flux, and we gave that sum's delta function a Gaussian's standard deviation of 1.7 meV, which is four spacings of the lower half of the modes. The modes have Bose–Einstein statistics, and the structure is frozen at every temperature. Anharmonicity, the long free paths of sound waves, any electrons' heat and a film's interfaces are left out.", "known_error": "It usually reads low, and it failed its check on films. For about 55 bulk oxide glasses at room temperature, it gave a median 0.8 of the measured value, and 0.65 to 1.1 for eight in ten. About a quarter of those were measured as diffusivities, which we multiplied by our own heat capacities. For 19 oxide and nitride films the median was 0.8 too, but that range was 0.5 to 1.6, and it predicted the changes between one laboratory's films no better than assuming none. In–Zn and In–Ga–Zn oxides read 0.45 to 0.75, and no oxide of Hf or Zr could be checked. Other temperatures are nearly unchecked, and the cold values can be much lower still, as Si₃N₄'s was at 100 K.", "at_300_k_w_per_m_k": 0.807, "along_x_y_and_z_at_300_k_w_per_m_k": [0.892, 0.639, 0.891], "by_temperature_w_per_m_k": {"100 K": 0.364, "150 K": 0.531, "200 K": 0.651, "250 K": 0.739, "300 K": 0.807, "400 K": 0.902, "500 K": 0.962, "600 K": 1.0}}, "dielectric_response": {"method": "Perturbation theory in r²SCAN+rVV10 by our DFT code, on a shifted 2×2×2 mesh, with the ions' part from the harmonic modes at Γ. One soft mode can dominate that part in a cell.", "known_error": "These weren't themselves checked against measurements. In 356 oxide cells both constants were a median 2% above those of a method in VASP, whose static constant erred by about 25% against measured oxides. That one was 1.6 to 1.8 times too high for five of nine films with much La or Zr, and only 0.4 to 0.6 of the four highest measured constants, those of Nb₂O₅, SrTa₂O₆, LaLuO₃ and a bismuth borate.", "electronic_dielectric_constant": 2.43, "static_dielectric_constant": 4.34, "mean_born_charges_e": {"B": 2.1, "N": -1.98, "O": -1.63, "Si": 3.11}}, "notes_on_the_results": {"caution": ["In this cell, as last relaxed in r²SCAN+rVV10 by our DFT code, boron has only two neighbours within 2 Å at 1 of 4 sites. The learned potential's fast quench often leaves such atoms, which a real glass needn't have. In r²SCAN+rVV10, cells with them typically have a harmonic mode at 1,800 to 2,100 cm⁻¹, which cells without them lack."]}, "run_times": ["r²SCAN+rVV10 relaxation, perturbation theory with a field and Allen–Feldman sums in our DFT code (99 atoms): 473 s on 16 vCPUs (AMD EPYC)."]}